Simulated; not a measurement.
{"formula": "CuGeSe3", "space_group": "C2/m", "property": "Bader charges", "method": {"name": "r²SCAN+rVV10, with Bader's analysis of the density", "program": "our DFT code", "known_error": "In our tests on over 100 crystals, our DFT code's and VASP's mean charges of an element differed by 0.01 e in the median, and by about 0.3 e at most, in perchlorates, where our DFT code's match a calculation with all the electrons."}, "notes": ["Sites are numbered by element in the order of the structure's list, and are given only where an element's atoms differ by 0.05 e or more.", "A Bader charge is not an oxidation state: in a salt it's usually smaller, and in an alloy it also counts how the atoms share the space.", "Our own script averages the atoms' charges, and gives any maximum of the density on a bond between two like atoms of a non-metal or metalloid to those atoms.", "Electrons between the atoms, as in an electride, count as an atom's unless the density has a maximum there."], "structure": {"cell": {"a": 12.863, "b": 3.616, "c": 9.907, "beta": 95.34}, "sites": [["Cu", "4i", 0.1424, 0, 0.3988], ["Ge", "4i", 0.43, 0, 0.2212], ["Se", "4i", 0.1356, 0, 0.9173], ["Se", "4i", 0.3533, 0, 0.4342], ["Se", "4i", 0.3848, 0, 0.7621]], "relaxed_in": "r²SCAN+rVV10", "starting_structure": "a calculated one from the Alexandria database"}, "values": {"mean_charges_e": {"Cu": 0.52, "Ge": 0.95, "Se": -0.49}, "charges_of_unlike_sites_e": {"Se1": -0.5, "Se2": -0.53, "Se3": -0.45}, "mean_basin_volumes_Å3": {"Cu": 13.6, "Ge": 15.9, "Se": 28.4}}, "ground_state": {"method": "r²SCAN+rVV10", "program": "our DFT code", "energy_above_hull_meV_per_atom": 62, "magnetic_order": "none"}, "run_times": {"this_property": ["Our DFT code, r²SCAN+rVV10 single point with Bader charges (10 atoms, 400 k-points): 21 s on 16 vCPUs (AMD EPYC)."]}}